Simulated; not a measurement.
{"formula": "SnNb2O6", "space_group": "R3", "property": "piezoelectric response", "method": {"name": "r²SCAN, from the Berry phases and stresses of strained cells, the Born charges and the vibrations at Γ, at 0 K", "program": "dft", "known_error": "In our tests of r²SCAN on three crystals like wurtzite, d₃₃ was 2 to 20% from the measured one, and a soft crystal's coefficients, or those whose electrons' and atoms' parts largely cancel, can be much further off."}, "notes": ["The coefficients are the independent ones of one domain, in Voigt's notation, with x along a and y in the plane of a and b. e is for a held strain, and d for a free crystal. Both change sign in the inverted crystal.", "The values leave out spin–orbit coupling.", "The remaining notes are on the crystal's structure and ground state.", "The gap in r²SCAN is typically 20 to 30% too narrow, by our tests."], "caution": "Some of these results are doubtful; see the notes after them.", "structure": {"cell": {"a": 10.56, "c": 11.664}, "sites": [["Sn", "3a", 0, 0, 0], ["Sn", "3a", 0, 0, 0.2713], ["Sn", "3a", 0, 0, 0.6055], ["Nb", "9b", 0.0043, 0.6559, 0.8281], ["Nb", "9b", 0.0184, 0.3386, 0.1247], ["O", "9b", 0.021, 0.5101, 0.4444], ["O", "9b", 0.0517, 0.3803, 0.9737], ["O", "9b", 0.0519, 0.676, 0.9789], ["O", "9b", 0.0891, 0.1781, 0.1266], ["O", "9b", 0.1793, 0.3599, 0.5034], ["O", "9b", 0.1987, 0.0998, 0.5029]], "relaxed_in": "r²SCAN", "starting_structure": "a guess, made by putting other elements into another crystal's structure, and relaxing or resizing it with learned potentials"}, "values": {"largest_longitudinal_e_C_per_m2": null, "largest_longitudinal_d_pC_per_N": null, "largest_shear_d_pC_per_N": null, "size_of_hydrostatic_d_pC_per_N": null, "largest_longitudinal_g_mV_m_per_N": null, "largest_thickness_coupling_k2_percent": null, "largest_shear_thickness_coupling_k2_percent": null, "largest_clamped_film_e31f_C_per_m2": null, "largest_harvesting_figure_GPa": null, "e_C_per_m2": null, "d_pC_per_N": null}, "ground_state": {"method": "r²SCAN", "program": "dft", "energy_above_hull_meV_per_atom": 29, "magnetic_order": "none"}, "notes_on_the_results": {"notes": ["No reliable coefficients were found. With the atoms free, the lowest eigenvalue of the elastic constants, which counts a shear's constant twice, is −146.5 GPa. That rests on the vibration at 9 cm⁻¹, a small error in which would change it greatly, so the calculation can't tell whether the crystal is mechanically stable. The lowest eigenvalue belongs to a strain in the proportions ε₄ = 1, ε₆ = −0.2, with x along a and y in the plane of a and b. What the strained cells gave in r²SCAN follows. Those numbers are for a cell that is held in this shape, and don't count as results. Elastic constants, with the atoms free and no field: C₁₁ = 158, C₁₂ = 68.6, C₁₃ = 9.3, C₃₃ = 116, C₄₄ = −69.4, C₁₄ = 7.6 and C₁₅ = −20.0 GPa. Piezoelectric stress coefficients, with x along a and y in the plane of a and b: e₁₁ = −5.77, e₁₄ = −1.71, e₁₅ = −30.25, e₂₂ = −2.33, e₃₁ = −0.42 and e₃₃ = 0.05 C/m².", "The lowest vibration at Γ, at 9 cm⁻¹, is too near zero to tell whether the crystal would distort.", "The remaining notes are on the crystal's structure and ground state.", "The crystal lies 29 meV per atom above another structure of this formula, a measured one (COD 9004194) in space group C2/c."]}, "run_times": {"this_property": ["r²SCAN DFPT Γ-point phonons, permittivity and Born charges with their ground state (27 atoms, 54 k-points, further k-points of its own for the field's response): 4.5 min on 16 vCPUs (Intel Xeon).", "r²SCAN single point with Berry-phase polarisation (27 atoms, 4×4×4 k-mesh): 51 s on 4 vCPUs (Intel Xeon).", "r²SCAN single point with Berry-phase polarisation, 4 runs (27 atoms, 4×4×4 k-mesh): 29 to 58 s each on 16 vCPUs (Intel Xeon), summing to 2.7 min.", "Together these used 2.0 vCPU-hours."]}}